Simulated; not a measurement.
{"formula": "EuSnF7", "space_group": "P2_1/c", "property": "Mössbauer parameters", "of": {"nucleus": "119Sn"}, "method": {"name": "r²SCAN", "program": "dft", "known_error": "In our tests its isomer shifts missed 27 measured ones by 0.12 mm/s on average, and its splittings were typically a quarter off, and too large for tin(II)."}, "notes": ["The parameters are for atoms at rest. Velocities are for the γ ray of 23.87 keV. The splitting has the sign of eQVzz, for the excited level's tabulated quadrupole moment Q of −132 mb (Stone, IAEA, INDC(NDS)-0833, 2021).", "The hyperfine field rests on the calculated magnetic order, leaves out its orbital and dipolar parts, and isn't given as a value. At Sb in Pd₂MnSb it was 15% too large (Phys. Rev. C 13, OSTI 7362589).", "The isomer shift is against CaSnO₃ or SnO₂, from the density at the nucleus by a straight line that is fitted to the measured shifts of 27 sites. How well it ranks similar crystals hasn't been tested.", "Spin–orbit coupling is left out, which can move the gradients at and beside Eu and Sn. In our tests it moved some heavy elements' by next to nothing, and Bi's in Bi₂Se₃ by over half.", "The gradients are those of the magnetic state, whose order, uneven filling of the orbitals or slight distortion can give a site a gradient or an asymmetry that the structure's symmetry forbids.", "The remaining notes are on the crystal's structure and ground state.", "r²SCAN puts Eu's filled 4f levels too high, which narrows the gap of a compound of divalent Eu or closes it, and its volume can be 5% too small. It also binds trivalent Eu too weakly, by about 0.6 eV for each Eu atom beyond its usual error, in our test against measurement.", "Beside the open 4f shell of trivalent Ce, Eu or Yb, the gap in r²SCAN usually opens at the 4f levels, and was 4 to 8 times too narrow in our tests on five oxides.", "With spin–orbit coupling a gap in r²SCAN is usually too narrow, so it needn't be nearer the real one than the gap without.", "r²SCAN can choose the wrong magnetic order, or give one to a crystal that really has none."], "caution": "The crystal's structure or ground state is in some doubt; see the notes after the results.", "structure": {"cell": {"a": 9.043, "b": 5.621, "c": 12.167, "beta": 118.07}, "sites": [["Eu", "4e", 0.1876, 0.2417, 0.2656], ["Sn", "4e", 0.2724, 0.7424, 0.0434], ["F", "4e", 0.0265, 0.737, 0.9472], ["F", "4e", 0.0366, 0.5931, 0.7353], ["F", "4e", 0.259, 0.5485, 0.1738], ["F", "4e", 0.269, 0.0239, 0.1384], ["F", "4e", 0.2825, 0.0523, 0.4582], ["F", "4e", 0.2876, 0.5527, 0.4179], ["F", "4e", 0.4819, 0.2302, 0.3606]], "relaxed_in": "r²SCAN", "starting_structure": "a calculated one from the Materials Project"}, "values": {"sites": {"Sn": {"isomer_shift_mm_per_s": -0.38, "quadrupole_splitting_mm_per_s": 0.1, "Vzz_1e21_V_per_m2": -1.24, "asymmetry": 0.22, "Vzz_axis": "towards a neighbouring F", "contact_hyperfine_field_T": null}}}, "ground_state": {"method": "r²SCAN", "program": "dft", "energy_above_hull_meV_per_atom": 0, "magnetic_order": "ferromagnetic", "kind_of_order_is_decided_in_this_method": false}, "notes_on_the_results": {"notes": ["At Sn the calculation gives a contact hyperfine field of +0.7 T, counted as positive along the crystal's net spin moment.", "By Löwdin's projections, Sn's valence shell holds 0.70 s and 1.18 p electrons, of which the p orbital along the axis of Vzz holds 0.39 electrons, and the two across it 0.39 each on average. These counts move charge from anions to cations, so they compare only between sites with like neighbours, and to about 0.03 electron. In our tests an imbalance of under 0.2 electron followed the gradient poorly. In a few test crystals an s electron was worth about +3.6 mm/s of shift, and a p electron −0.4.", "The remaining notes are on the crystal's structure and ground state.", "Its Eu has a moment of about 6 μB, which marks it as trivalent, or nearly so. The real trivalent ion has no moment in its ground state, since its orbital moment, which is left out here, cancels its spin. r²SCAN also puts its one empty majority-spin 4f level at or just above the Fermi level, which closes any real gap or makes it far too narrow.", "The magnetic order is undecided, since the lowest states are too close to rank with confidence.", "The ground state's band edges weren't searched for again with spin–orbit coupling, so its gap with that may be too wide."]}, "run_times": {"this_property": ["r²SCAN single point with electric field gradients (36 atoms, 96 k-points, spin-polarised): 3.9 min on 16 vCPUs (AMD EPYC).", "r²SCAN single point (36 atoms, 96 k-points, spin-polarised): 5.2 min on 16 vCPUs (AMD EPYC).", "Together these used 2.4 vCPU-hours."]}}